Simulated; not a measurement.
{"material": "amorphous SiO₂/largely crystalline HfO₂ with an oxide layer of 50% Dy and 50% Li", "family": "dipole layers between amorphous silica and largely crystalline hafnia", "design": {"dopant": "Li", "codopant": "Dy", "share": 50}, "added_cations_1e14_per_cm2": {"Dy": 3.63, "Li": 3.63}, "method": "Learned potentials made this structure. NEP89 quenched the two films, and PET-MAD relaxed them, and then, with every mass set to 25 u, melted the middle of the stack at 5000 K, held it at 3200 K for 4.5 ps, cooled it to 1400 K in 9 ps and then to 100 K, and relaxed it. r²SCAN in our DFT code at 500 eV (PAW, Γ point, dipole correction) then relaxed it for up to 12 steps, towards 0.12 eV/Å. Atoms tagged 0 stayed where the potentials put them, and those tagged 2 moved as one body. The undoped stacks' and crystalline oxides' values were calculated beforehand in our DFT code, with the same PAW files. A threshold shift is the vacuum step of a blank, which is the same stack with a layer of HfO₂, less this stack's. The learned potential is poor for open 4f shells, so it melted Y in place of Dy, and only the DFT relaxation tells the two apart. There Dy is trivalent, with its 4f electrons held in the core, so their levels are left out of the gap.", "check_against_measurements": "This method missed its check: for six elements, differences between mean shifts were 0.32 V off, where 0.25 was allowed and predicting no change gives 0.44. That supports a large change's direction, and not its size. The other quantities are unchecked. Measured with Dy alone, in other stacks: about −0.25 V from a 1 nm cap, of which an unknown share reached the interface (Van Elshocht et al., Journal of Vacuum Science and Technology B 27, 209, 2009). No measured shift was compared for Li.", "limits": "There is no silicon channel, gate metal or fixed charge, and the layer was put at the interface by hand. The potentials have no explicit long-range electrostatics. PET-MAD's energies favour large dipoles more than r²SCAN's do, so it probably exaggerates differences between layers. The slab's free faces can set its gap. The melt's height is fixed by an assumed volume for each oxide, which the added thickness mostly repeats.", "note": "This is one small glass. Its step scatters from glass to glass by 0.6 to 1.2 V, depending on the layer, so only the mean of many is a prediction. A state's shares are as our DFT code divides it among the atoms, and another division would give other shares.", "caution": "Some of these results are doubtful; see the notes after them.", "zero_of_the_shifts": "The blank only adds HfO₂ to HfO₂, which should shift nothing, yet its vacuum step lies 0.26 ± 0.05 V from that of the stack with no layer, for an unknown cause. So the zero of these shifts is unsure by about that much, and those from the blank were mostly more negative than the measured ones.", "threshold_shift_of_all_cells_V": {"mean": -0.614, "standard_error": 0.071, "cells": 128, "mean_from_the_stack_with_no_layer": -0.349}, "r2SCAN": {"vacuum_step_hafnia_less_silica_eV": -0.791, "slab_gap_eV": 4.393, "highest_filled_state_shares": {"Si": 0.0, "O": 0.95, "Hf": 0.05, "Li": 0.0, "Dy": 0.0}, "lowest_empty_state_shares": {"Si": 0.03, "O": 0.56, "Hf": 0.34, "Li": 0.02, "Dy": 0.06}, "threshold_shift_V": -0.602, "largest_force_left_eV_per_angstrom": 0.085, "dopants": {"Dy": {"effective_coordination_number": 5.21, "oxygen_bond_angstrom": 2.271, "share_of_its_oxygens_on_Si": 0.45, "share_of_its_oxygens_on_Hf": 0.68}, "Li": {"effective_coordination_number": 3.22, "oxygen_bond_angstrom": 1.98, "share_of_its_oxygens_on_Si": 0.69, "share_of_its_oxygens_on_Hf": 0.38}}, "Si_O_Si_bridges": 42, "oxygens_on_one_Si": 12, "O_O_bonds": 0}, "structure_from_the_learned_potentials": {"cell_angstrom": [10.5, 10.5, 28.0], "elements": "Si O O O O O O O O O Si Si O Si O O O O O Si O O Si Si Si O O Si O O O O O Si Si Si Si O O O Si O Si O O Si O Si O O O O O O O Si Si O O Si O Si Si O O Si O O O O O Si Hf Hf O Hf Hf O O O Hf O Hf O O O O O O O O O O O Hf Hf O O O O O O O O O O O Hf O O O Hf O Hf Hf O Hf O O Hf O Hf Hf O O Hf O O Hf O O Hf Hf O Hf O O O Hf O Hf O O Hf Li O O O Dy O Li O Li Dy O O Dy Dy O Li", "tags": "0100100000001111101000011001101000111101010101101010101100100110000111101112121222122222222111221122211212211212121112121222111221112121111212211111111111111111", "positions_angstrom": [[1.001, 0.464, 6.066], [0.778, 9.235, 9.821], [0.733, 9.462, 5.439], [10.414, 1.648, 5.724], [4.051, 0.256, 12.672], [9.079, 9.995, 8.403], [3.467, 5.588, 7.278], [7.79, 6.24, 5.078], [2.524, 7.428, 5.452], [0.857, 7.606, 7.39], [3.625, 1.691, 6.529], [9.263, 5.832, 5.66], [2.141, 1.391, 16.222], [5.063, 10.216, 11.544], [8.233, 2.088, 14.688], [9.143, 4.44, 13.798], [9.231, 6.018, 11.653], [1.061, 4.887, 7.627], [1.904, 0.875, 13.669], [0.24, 6.236, 8.02], [2.949, 3.075, 7.016], [9.174, 3.035, 7.757], [0.988, 7.881, 5.788], [9.334, 5.245, 10.281], [2.326, 4.474, 11.024], [4.939, 6.402, 5.129], [7.831, 2.153, 5.7], [1.049, 1.206, 15.025], [10.289, 6.395, 9.541], [4.55, 7.909, 7.21], [5.13, 2.165, 9.837], [6.599, 3.22, 7.757], [0.977, 0.293, 7.671], [2.572, 4.368, 7.89], [9.424, 2.859, 13.882], [0.059, 10.431, 9.023], [0.07, 2.496, 11.057], [7.485, 8.836, 10.235], [10.41, 6.859, 5.068], [5.416, 8.687, 11.816], [3.802, 6.824, 6.245], [7.7, 2.38, 9.996], [9.294, 2.764, 6.134], [8.009, 4.888, 9.399], [5.089, 1.95, 5.862], [6.406, 7.744, 10.91], [2.724, 4.191, 9.455], [7.906, 3.385, 8.734], [1.593, 5.857, 11.321], [3.947, 0.714, 7.763], [6.3, 0.765, 11.618], [9.305, 6.053, 7.284], [0.029, 1.242, 10.018], [6.349, 5.993, 7.24], [3.651, 4.358, 11.866], [6.375, 2.299, 10.958], [7.565, 9.588, 8.733], [6.233, 4.165, 5.303], [2.01, 8.95, 12.472], [6.339, 5.727, 5.633], [6.504, 0.295, 8.508], [5.024, 0.798, 8.974], [2.756, 9.992, 13.4], [2.498, 0.951, 5.618], [7.126, 8.416, 7.714], [6.422, 2.822, 6.17], [9.533, 4.225, 5.408], [10.075, 3.823, 10.272], [5.659, 7.176, 9.556], [1.566, 3.017, 11.487], [4.372, 10.211, 10.035], [5.906, 7.376, 7.945], [3.776, 5.5, 17.648], [8.818, 3.422, 18.703], [6.759, 5.347, 14.679], [8.863, 6.992, 22.504], [5.322, 8.152, 18.795], [1.86, 8.246, 20.919], [0.817, 7.478, 14.862], [1.863, 0.272, 21.114], [3.612, 9.658, 21.403], [5.362, 8.246, 20.921], [7.39, 5.904, 16.706], [0.115, 5.842, 22.927], [3.612, 3.036, 22.874], [8.862, 5.52, 21.117], [0.112, 8.282, 22.876], [5.361, 2.996, 20.918], [7.108, 3.034, 22.873], [7.112, 8.285, 22.879], [3.614, 0.595, 22.928], [3.272, 9.365, 14.795], [5.238, 3.894, 17.017], [7.017, 4.245, 19.336], [3.613, 4.407, 21.403], [0.112, 9.657, 21.405], [8.457, 7.054, 15.368], [2.504, 3.996, 16.938], [0.113, 3.034, 22.872], [7.111, 0.595, 22.932], [1.863, 2.997, 20.918], [7.058, 9.247, 19.267], [10.036, 1.987, 17.906], [3.613, 5.845, 22.93], [3.752, 4.177, 19.263], [8.862, 8.247, 20.921], [5.364, 0.271, 21.113], [3.852, 2.786, 16.018], [4.878, 1.059, 15.764], [5.361, 5.521, 21.114], [9.28, 8.114, 13.174], [7.112, 9.657, 21.407], [10.418, 0.062, 15.221], [1.864, 6.992, 22.501], [5.54, 2.875, 18.795], [0.306, 2.616, 14.745], [8.253, 6.201, 13.467], [8.861, 0.27, 21.118], [8.544, 6.734, 18.121], [5.363, 1.742, 22.501], [3.697, 6.951, 19.145], [8.862, 1.743, 22.503], [5.362, 6.992, 22.503], [7.111, 5.846, 22.927], [3.624, 9.515, 19.195], [3.765, 10.441, 17.024], [3.847, 6.159, 15.577], [0.113, 0.595, 22.928], [1.864, 1.744, 22.501], [0.074, 4.235, 19.278], [0.195, 9.087, 19.234], [2.035, 8.161, 18.822], [7.111, 4.408, 21.403], [3.916, 1.683, 18.155], [0.113, 4.408, 21.402], [8.808, 9.339, 16.848], [1.97, 6.669, 17.436], [5.744, 6.449, 17.738], [8.836, 8.52, 18.707], [1.865, 5.522, 21.111], [9.754, 8.582, 15.057], [3.608, 8.286, 22.873], [8.862, 2.996, 20.919], [2.552, 7.626, 15.7], [2.615, 9.469, 9.236], [2.135, 9.176, 17.074], [9.686, 2.216, 12.382], [5.084, 9.014, 17.052], [1.654, 2.864, 18.56], [4.262, 3.135, 14.159], [2.99, 2.6, 12.784], [7.229, 1.892, 18.198], [7.332, 3.598, 15.292], [0.482, 7.699, 11.552], [8.28, 4.173, 16.886], [6.305, 3.398, 12.08], [5.128, 4.893, 13.222], [8.588, 1.028, 16.639], [6.713, 6.599, 12.034], [5.313, 1.44, 13.965]]}, "structure_after_r2SCAN": {"cell_angstrom": [10.5, 10.5, 28.0], "elements": "Si O O O O O O O O O Si Si O Si O O O O O Si O O Si Si Si O O Si O O O O O Si Si Si Si O O O Si O Si O O Si O Si O O O O O O O Si Si O O Si O Si Si O O Si O O O O O Si Hf Hf O Hf Hf O O O Hf O Hf O O O O O O O O O O O Hf Hf O O O O O O O O O O O Hf O O O Hf O Hf Hf O Hf O O Hf O Hf Hf O O Hf O O Hf O O Hf Hf O Hf O O O Hf O Hf O O Hf Li O O O Dy O Li O Li Dy O O Dy Dy O Li", "tags": "0100100000001111101000011001101000111101010101101010101100100110000111101112121222122222222111221122211212211212121112121222111221112121111212211111111111111111", "positions_angstrom": [[1.001, 0.464, 6.066], [0.698, 9.147, 9.864], [0.733, 9.462, 5.439], [10.414, 1.648, 5.724], [4.183, 0.25, 12.616], [9.079, 9.995, 8.403], [3.467, 5.588, 7.278], [7.79, 6.24, 5.078], [2.524, 7.428, 5.452], [0.857, 7.606, 7.39], [3.625, 1.691, 6.529], [9.263, 5.832, 5.66], [2.245, 1.13, 16.085], [5.214, 10.168, 11.521], [8.296, 1.784, 14.52], [9.135, 4.17, 13.709], [9.355, 5.872, 11.675], [1.061, 4.887, 7.627], [1.949, 0.611, 13.543], [0.24, 6.236, 8.02], [2.949, 3.075, 7.016], [9.174, 3.035, 7.757], [0.988, 7.881, 5.788], [9.418, 5.161, 10.268], [2.394, 4.421, 11.012], [4.939, 6.402, 5.129], [7.831, 2.153, 5.7], [1.128, 0.964, 14.906], [10.326, 6.36, 9.554], [4.55, 7.909, 7.21], [5.148, 2.111, 9.889], [6.599, 3.22, 7.757], [0.977, 0.293, 7.671], [2.572, 4.368, 7.89], [9.489, 2.606, 13.77], [0.09, 10.356, 8.995], [0.177, 2.413, 10.987], [7.51, 8.816, 10.225], [10.41, 6.859, 5.068], [5.518, 8.639, 11.844], [3.802, 6.824, 6.245], [7.728, 2.375, 9.988], [9.294, 2.764, 6.134], [8.062, 4.87, 9.421], [5.089, 1.95, 5.862], [6.467, 7.689, 10.899], [2.758, 4.168, 9.44], [7.906, 3.385, 8.734], [1.634, 5.781, 11.337], [3.947, 0.714, 7.763], [6.444, 0.712, 11.601], [9.305, 6.053, 7.284], [0.151, 1.19, 9.946], [6.349, 5.993, 7.24], [3.74, 4.313, 11.814], [6.427, 2.264, 10.972], [7.565, 9.588, 8.733], [6.233, 4.165, 5.303], [2.322, 8.899, 12.069], [6.339, 5.727, 5.633], [6.504, 0.295, 8.508], [5.015, 0.768, 8.975], [2.924, 9.841, 13.211], [2.498, 0.951, 5.618], [7.126, 8.416, 7.714], [6.422, 2.822, 6.17], [9.533, 4.225, 5.408], [10.161, 3.748, 10.23], [5.683, 7.152, 9.557], [1.659, 2.942, 11.451], [4.451, 10.15, 10.053], [5.906, 7.376, 7.945], [3.93, 5.206, 17.432], [9.016, 3.09, 18.5], [6.853, 5.189, 14.629], [9.061, 6.668, 22.269], [5.504, 7.86, 18.56], [2.057, 7.922, 20.685], [1.011, 7.392, 14.357], [2.06, -0.052, 20.88], [3.81, 9.335, 21.169], [5.56, 7.923, 20.687], [7.613, 5.569, 16.601], [0.313, 5.518, 22.693], [3.81, 2.712, 22.64], [9.06, 5.196, 20.883], [0.31, 7.958, 22.642], [5.558, 2.672, 20.684], [7.306, 2.71, 22.639], [7.309, 7.961, 22.644], [3.811, 0.272, 22.693], [3.434, 9.075, 14.532], [5.385, 3.608, 16.791], [7.207, 3.965, 19.086], [3.81, 4.083, 21.169], [0.31, 9.333, 21.171], [8.791, 6.672, 15.29], [2.643, 3.722, 16.767], [0.31, 2.71, 22.638], [7.309, 0.271, 22.698], [2.06, 2.673, 20.684], [7.238, 8.924, 19.049], [10.191, 1.634, 17.714], [3.811, 5.521, 22.696], [3.951, 3.898, 19.031], [9.059, 7.923, 20.687], [5.562, -0.053, 20.879], [3.97, 2.489, 15.838], [4.998, 0.788, 15.482], [5.559, 5.197, 20.88], [9.217, 8.023, 13.096], [7.309, 9.333, 21.173], [10.512, -0.187, 15.117], [2.061, 6.668, 22.267], [5.716, 2.594, 18.576], [0.364, 2.368, 14.652], [8.307, 5.988, 13.399], [9.059, -0.054, 20.884], [8.761, 6.413, 18.0], [5.56, 1.418, 22.267], [3.849, 6.651, 18.89], [9.06, 1.419, 22.269], [5.559, 6.668, 22.269], [7.308, 5.522, 22.693], [3.81, 9.198, 18.955], [3.985, 10.144, 16.779], [3.965, 5.886, 15.185], [0.31, 0.271, 22.694], [2.061, 1.42, 22.267], [0.276, 3.898, 19.045], [0.396, 8.805, 18.99], [2.216, 7.88, 18.566], [7.308, 4.084, 21.168], [4.113, 1.377, 17.929], [0.311, 4.084, 21.168], [8.912, 9.039, 16.672], [2.132, 6.407, 17.13], [5.89, 6.171, 17.481], [9.023, 8.217, 18.516], [2.063, 5.198, 20.877], [9.866, 8.34, 14.902], [3.806, 7.962, 22.639], [9.059, 2.672, 20.685], [2.664, 7.351, 15.393], [2.562, 9.397, 10.238], [2.347, 8.882, 16.804], [9.79, 2.02, 12.273], [5.353, 8.784, 16.836], [1.815, 2.486, 18.339], [4.33, 2.971, 14.022], [3.195, 2.47, 12.579], [7.379, 1.572, 18.037], [7.463, 3.38, 15.037], [0.512, 7.597, 11.589], [8.462, 3.816, 16.678], [6.353, 3.312, 12.142], [5.074, 4.874, 13.318], [8.679, 0.73, 16.455], [6.804, 6.524, 11.985], [5.571, 1.408, 13.747]]}, "notes_on_the_results": {"known_limit": "Where our DFT code holds a lanthanide's 4f shell in the core, it uses pslibrary's PAW files with an added f projector. That projector was set by agreement with VASP, so a repeat in VASP isn't wholly independent. "}, "run_times": ["melt and quench of 2 cells with the learned potential PET-MAD, 64 runs (160 atoms): 2,082 to 7,195 s each on 4 vCPUs (AMD EPYC, Intel Xeon).", "r²SCAN relaxation in our DFT code, 128 runs (160 atoms): 103 to 866 s each on 16 vCPUs (AMD EPYC, Intel Xeon).", "HSE06 single point in our DFT code, 4 runs (160 atoms): 633 to 886 s each on 16 vCPUs (AMD EPYC, Intel Xeon)."]}